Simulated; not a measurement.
{"formula": "V3Mo7", "space_group": "C2/m", "property": "relaxed structure and formation energy", "method": {"name": "r²SCAN", "program": "dft", "known_error": "On alloys and other crystals with few anions or none in our tests, it missed measured formation enthalpies by 0.05 eV per atom and volumes by 1.5% on average. Its competing phases and elements may have used one too. Put on one zero, their energies agreed within 0.13 meV per atom in nine of ten, but about one magnetic run in fifty ended in another state."}, "notes": ["A learned potential took the relaxation's first steps, and DFT finished it. No distortion of lower symmetry was looked for, except any that an order of spins or orbitals brings, so the crystal may be unstable against one.", "The hull is built from a list of measured and predicted phases of these elements, in the same method. Most of those were relaxed by a learned potential and then loosely by DFT, which in a few left the potential's cell as it was.", "In our tests the cohesive energies of 22 transition metals missed by 0.4 eV per atom on average, and a compound carries its elements' errors in proportion.", "The states at the Fermi level are averaged over about 0.1 eV.", "A label such as V1 counts that element's sites, in the structure's order.", "The formation energy is relative to bcc V and bcc Mo.", "Our list of phases has no other structure of this formula, so none was compared."], "structure": {"cell": {"a": 13.147, "b": 4.382, "c": 5.362, "beta": 105.79}, "sites": [["V", "2a", 0, 0, 0], ["V", "4i", 0.1996, 0, 0.8047], ["Mo", "2c", 0, 0, 0.5], ["Mo", "4i", 0.1999, 0, 0.2971], ["Mo", "4i", 0.3989, 0, 0.0988], ["Mo", "4i", 0.399, 0, 0.6011]], "relaxed_in": "r²SCAN", "before_relaxation": {"source": "a calculated one from the Alexandria database", "space_group": "C2/m", "cell": {"a": 13.209, "b": 4.407, "c": 5.387, "beta": 105.8}, "sites": [["V", "2a", 0, 0, 0], ["V", "4i", 0.1996, 0, 0.8038], ["Mo", "2c", 0, 0, 0.5], ["Mo", "4i", 0.1999, 0, 0.297], ["Mo", "4i", 0.3988, 0, 0.0987], ["Mo", "4i", 0.399, 0, 0.6009]]}}, "values": {"formation_energy_eV_per_atom": -0.114, "energy_above_hull_meV_per_atom": 7, "cohesive_energy_eV_per_atom": 5.46, "band_gap_eV": 0.0, "states_at_fermi_level_per_eV_per_atom": 0.47, "unenhanced_sommerfeld_coefficient_mJ_per_K2_per_mol_of_atoms": 1.1, "density_g_per_cm3": 9.21, "volume_Å3_per_atom": 14.86, "magnetic_order": "none", "dimensions_of_bonding": 3, "is_polar": false, "nearest_neighbours_Å": {"V–Mo": 2.64, "Mo–Mo": 2.67}, "neighbours": {"V1": "12 Mo (4 at 2.68, 4 at 2.69 and 4 at 3.10 Å) and 2 V at 3.08 Å", "V2": "11 Mo (8 at 2.64 to 2.72 and 3 at 3.10 to 3.11 Å) and 3 V (2 at 3.07 and 1 at 3.08 Å)", "Mo1": "4 V (2 at 2.68 and 2 at 2.69 Å) and 10 Mo (4 at 2.69, 4 at 3.10 and 2 at 3.11 Å)", "Mo2": "5 V at 2.64 to 2.72 Å and 9 Mo (3 at 2.68 and 6 at 3.08 to 3.12 Å)", "Mo3": "5 V (3 at 2.67 and 2 at 2.69 Å) and 9 Mo (3 at 2.67 to 2.71 and 6 at 3.08 to 3.12 Å)", "Mo4": "9 Mo (8 at 2.67 to 2.71 and 1 at 3.13 Å) and 5 V (3 at 3.10 and 2 at 3.11 Å)"}, "lowest_mixture_of_other_formulas": [{"formula": "VMo2", "space_group": "I4/mmm", "share_of_atoms": 0.7, "formation_energy_eV_per_atom": -0.131, "structure_is_from": "Alexandria"}, {"formula": "V2Mo7", "space_group": "P-3m1", "share_of_atoms": 0.3, "formation_energy_eV_per_atom": -0.098, "structure_is_by_analogy": true}], "energy_above_that_mixture_meV_per_atom": 7}, "notes_on_the_results": {"notes": ["The relaxed crystal is itself among the listed phases, one from Alexandria.", "No lower state came from starting with parallel or opposed spins."]}, "run_times": {"relaxation_and_ground_state": ["The learned potential PET-OMat, first guess at the structure, which DFT may not use (10 atoms): 10 s on 4 vCPUs (AMD EPYC).", "r²SCAN single point, 4 runs (10 atoms): from 12 s (243 k-points, light settings) to 13 s (240 k-points, light settings) on 4 vCPUs (AMD EPYC), summing to 50 s.", "r²SCAN single point, 9 runs: from 7 s (10 atoms, 243 k-points, spin-polarised, light settings) to 16 s (20 atoms, 120 k-points, spin-polarised, light settings) on 16 vCPUs (AMD EPYC), summing to 96 s.", "r²SCAN relaxation, 2 runs (10 atoms): 13 s (280 k-points, 5 steps) and 15 s (588 k-points, 4 steps) on 16 vCPUs (AMD EPYC).", "r²SCAN single point with band energies (10 atoms, 324 k-points, bands at 433 k-points): 13 s on 16 vCPUs (AMD EPYC).", "Together these used 41 vCPU-minutes."]}}